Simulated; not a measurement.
{"formula": "HfNbSn", "space_group": "I4mm", "property": "plasma frequency and Fermi velocity", "method": {"name": "r²SCAN", "program": "The DFT code and BoltzTraP2 26.3.1", "known_error": "In our tests on 28 metals, its plasma frequencies missed the measured ones by 13% in the median and were mostly too high, most of all in the magnets Fe and FeSn, at 1.7 and 2.6 times the measured."}, "notes": ["BoltzTraP2 interpolated the bands from 165 irreducible k-points. The sums over the Fermi surface are at 300 K, without spin–orbit coupling. The plasma frequency is Drude's, unscreened. All electrons are taken to have one mean free path λ, which isn't calculated. Correlations that make electrons heavier are left out.", "These are the figures of the magnetic order that is given, and can change much with that order.", "The remaining notes are on the crystal's structure and ground state.", "r²SCAN can give a metal moments that are too large, or that the real one lacks, and can choose the wrong order."], "caution": "The crystal's structure or ground state is in some doubt; see the notes after the results.", "values": {"plasma_frequency_eV": 2.23, "rms_fermi_velocity_1e5_m_per_s": 2.75, "resistivity_times_mean_free_path_1e-16_ohm_m2": 28.7, "lowest_plasma_frequency_eV": 1.55, "highest_plasma_frequency_eV": 2.51, "resistivity_times_mean_free_path_along_best_axis_1e-16_ohm_m2": 22.9, "resistivity_times_mean_free_path_along_worst_axis_1e-16_ohm_m2": 57.7}, "structure": {"cell": {"a": 3.627, "c": 9.291}, "sites": [["Hf", "2a", 0, 0, 0], ["Nb", "2a", 0, 0, 0.3338], ["Sn", "2a", 0, 0, 0.6736]], "relaxed_in": "r²SCAN", "starting_structure": "a calculated one from the Alexandria database"}, "ground_state": {"method": "r²SCAN", "program": "dft", "energy_above_hull_meV_per_atom": 94, "magnetic_order": "antiferromagnetic", "kind_of_order_is_decided_in_this_method": false}, "notes_on_the_results": {"notes": ["The plasma frequency is 2.51 eV in the ab plane and 1.55 along c, with a root mean square of 2.23. On their own k-mesh, these sums have 0.51 states per eV and atom at the Fermi level.", "The resistivity times λ is 22.9 × 10⁻¹⁶ Ω m² in the ab plane and 57.7 along c, with a harmonic mean of 28.7.", "The remaining notes are on the crystal's structure and ground state.", "The crystal lies 94 meV per atom above another structure of this formula, one from Alexandria in space group I4/mmm.", "The magnetic order is undecided, since the lowest states are too close to rank with confidence."]}, "run_times": {"this_property": ["r²SCAN single point with band energies, 3 runs (6 atoms, 1,944 k-points, spin-polarised): from 11 s (bands at 72 k-points) to 51 s (bands at 320 k-points) on 16 vCPUs, summing to 77 s.", "BoltzTraP2, band interpolation and Boltzmann transport, 2 runs (6 atoms): 4 s (10 bands, 72 irreducible k-points) and 6 s (12 bands, 165 irreducible k-points) on 4 vCPUs (AMD EPYC).", "Together these used 21 vCPU-minutes."]}}